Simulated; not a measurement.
{"formula": "BaCeCl4", "space_group": "C2/c", "property": "band gap", "method": {"name": "HSE06, without phonons or spin–orbit coupling", "program": "dft", "known_error": "We have no test on such magnets, and in our tests on 44 magnetic insulators of 3d metals HSE06 missed the measured gap by 0.7 eV on average."}, "notes": ["Whether the gap is direct is judged in the zone of the magnetic cell, which is twice as large as the crystal's primitive cell and folds its bands.", "The remaining notes are on the crystal's structure and ground state.", "r²SCAN+U can choose the wrong magnetic order, or give one to a crystal that really has none."], "caution": "The crystal's structure or ground state is in some doubt; see the notes after the results.", "values": {"band_gap_eV": 0.94, "gap_type": "indirect, but nearly direct", "least_direct_gap_eV": 0.97, "sizes_of_the_largest_moments_within_atomic_spheres_μB": {"Ce": 1.03}}, "structure": {"cell": {"a": 9.414, "b": 13.418, "c": 6.877, "beta": 123.43}, "sites": [["Ba", "4e", 0, 0.1372, 0.25], ["Ce", "4e", 0, 0.5051, 0.25], ["Cl", "8f", 0.1134, 0.3281, 0.5724], ["Cl", "8f", 0.2041, 0.0583, 0.7693]], "relaxed_in": "r²SCAN+U (U = 1 eV on Ce)", "starting_structure": "a calculated one from the Alexandria database"}, "ground_state": {"method": "r²SCAN+U", "program": "dft", "energy_above_hull_meV_per_atom": 16, "band_gap_eV": 0.08, "magnetic_order": "antiferromagnetic", "kind_of_order_is_decided_in_this_method": false}, "notes_on_the_results": {"notes": ["The remaining notes are on the crystal's structure and ground state.", "Two compounds that might be among its lowest competing phases, Ba₉Ce₆Cl₃₄ (structure by analogy, space group I4/m, with 49 atoms in its primitive cell) and Ba₈Ce₇Cl₃₄ (structure by analogy, space group I4/m, with 49 atoms in its primitive cell), went uncalculated, so the energy above the hull may be too low.", "The lowest calculated mixture of competing phases rests on the fitted energy of Ce, with which that metal's compounds are usually off by 0.1 eV for each of its atoms, and seldom by over 0.3. Alloys and other metal-rich compounds of Ce are left out in r²SCAN+U, and one of them might lower the mixture.", "The magnetic order is undecided, since the lowest states are too close to rank with confidence."]}, "run_times": {"this_property": ["HSE06 single point with band energies, 3 runs (24 atoms, 12 k-points, spin-polarised): from 1.7 h to 1.9 h (both of those: bands at 6 k-points) on 32 vCPUs (Intel Xeon), summing to 5.4 h.", "PBEsol+U single point, 2 runs (24 atoms, 6 k-points, spin-polarised): 90 s to 8.5 min each on 4 vCPUs (Intel Xeon).", "PBEsol+U search for the lowest filling of the orbitals (24 atoms, 6 k-points, spin-polarised, light settings): 4.5 min on 4 vCPUs (Intel Xeon).", "Together these used 175 vCPU-hours."]}}